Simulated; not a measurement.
{"formula": "Ca3Hf2ZrAs6", "space_group": "C2/m", "property": "Bader charges", "method": {"name": "r²SCAN, with Bader's analysis of the density", "program": "our DFT code", "known_error": "In our tests on over 100 crystals, our DFT code's and VASP's mean charges of an element differed by 0.01 e in the median, and by about 0.3 e at most, in perchlorates, where our DFT code's match a calculation with all the electrons."}, "notes": ["A Bader charge is not an oxidation state: in a salt it's usually smaller, and in an alloy it also counts how the atoms share the space.", "Our own script averages the atoms' charges, and gives any maximum of the density on a bond between two like atoms of a non-metal or metalloid to those atoms.", "Electrons between the atoms, as in an electride, count as an atom's unless the density has a maximum there.", "The values leave out spin–orbit coupling."], "values": {"mean_charges_e": {"Ca": 1.41, "Hf": 1.89, "Zr": 1.85, "As": -1.65}, "mean_basin_volumes_Å3": {"Ca": 13.6, "Hf": 14.3, "Zr": 14.4, "As": 31.7}}, "structure": {"cell": {"a": 6.836, "b": 11.848, "c": 7.149, "beta": 108.61}, "sites": [["Ca", "2a", 0, 0, 0], ["Ca", "4g", 0, 0.3342, 0], ["Hf", "4h", 0, 0.1668, 0.5], ["Zr", "2d", 0, 0.5, 0.5], ["As", "4i", 0.2392, 0, 0.7245], ["As", "8j", 0.2428, 0.3322, 0.7248]], "relaxed_in": "r²SCAN", "starting_structure": "a calculated one from the Alexandria database"}, "ground_state": {"method": "r²SCAN", "program": "our DFT code", "energy_above_hull_meV_per_atom": 0, "magnetic_order": "none"}, "run_times": {"this_property": ["Our DFT code, r²SCAN single point with Bader charges (12 atoms, 360 k-points): 29 s on 16 vCPUs (AMD EPYC)."]}}